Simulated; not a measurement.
{"material": "amorphous W₆₈Al₁₄B₁₂Zr₆", "nominal_atomic_percent": {"Al": 14.0, "B": 12.0, "W": 68.0, "Zr": 6.0}, "how_its_cells_were_made": "The learned potential PET-MAD-S 1.6 cooled 6 melts of about 100 atoms (starting temperature 4500 K) at 120 K/ps, with its pressure corrected to DFT's, to 45% of their starting temperature, and then to 300 K in a few ps. VASP, in r²SCAN at one k-point, without spin, then relaxed each glass's atoms and volume at 0 K. So fast a quench leaves more disorder than a real glass has, and the composition may really crystallise or unmix.", "cell": "Number 3 of 6. One cell's values scatter about the glass's.", "atoms_in_the_cell": {"Al": 14, "B": 12, "W": 68, "Zr": 6}, "structure": {"method": "A learned potential's quench, relaxed in r²SCAN by VASP.", "cubic_cell_side_angstrom": 11.539, "positions_angstrom": {"Al": [[2.06, 5.88, 0.63], [7.88, 8.21, 9.3], [11.45, 3.85, 9.58], [0.3, 2.11, 7.43], [1.6, 11.46, 3.14], [8.7, 0.6, 6.24], [2.46, 10.76, 10.67], [10.66, 1.92, 11.28], [10.17, 10.5, 3.06], [5.28, 3.8, 11.02], [3.23, 7.87, 10.71], [7.21, 7.09, 1.83], [0.74, 8.78, 3.01], [5.03, 8.41, 9.12]], "B": [[5.56, 10.48, 1.25], [5.13, 9.36, 5.16], [3.38, 0.79, 4.31], [0.63, 10.38, 5.01], [2.12, 10.96, 8.34], [8.09, 8.62, 11.51], [2.23, 5.74, 6.29], [7.71, 5.75, 3.68], [3.49, 0.48, 7.65], [1.4, 4.73, 2.94], [10.68, 7.47, 5.85], [5.32, 3.78, 5.06]], "W": [[10.69, 3.59, 3.51], [4.71, 6.25, 0.9], [9.96, 9.72, 10.24], [5.38, 5.44, 3.54], [4.98, 0.13, 5.99], [10.11, 9.77, 5.61], [3.59, 9.65, 7.16], [0.19, 0.14, 9.85], [10.48, 8.17, 8.09], [3.14, 4.64, 4.53], [3.84, 7.29, 5.36], [4.39, 5.62, 9.51], [9.01, 3.89, 10.73], [1.92, 2.46, 3.52], [4.63, 2.54, 8.77], [3.39, 3.92, 1.84], [3.51, 2.4, 6.19], [1.2, 8.97, 8.97], [11.45, 6.35, 2.06], [8.65, 0.98, 3.68], [11.51, 5.88, 7.39], [6.75, 0.62, 8.29], [1.65, 1.57, 0.39], [7.19, 2.0, 10.84], [2.67, 3.79, 10.74], [9.15, 11.47, 0.67], [6.62, 7.5, 4.81], [8.97, 2.65, 1.54], [6.32, 6.62, 7.81], [8.67, 10.26, 7.95], [4.89, 2.3, 3.51], [2.98, 9.76, 4.49], [9.64, 5.49, 5.07], [7.15, 5.04, 5.95], [6.59, 4.1, 1.63], [0.33, 10.74, 0.88], [7.66, 3.43, 3.92], [11.09, 0.97, 4.94], [6.77, 1.04, 1.89], [5.78, 8.59, 0.06], [1.31, 6.16, 9.76], [9.04, 5.1, 8.2], [10.0, 8.64, 1.17], [0.79, 3.9, 5.6], [2.23, 4.16, 8.02], [9.09, 5.28, 1.89], [5.18, 8.44, 2.89], [2.83, 6.87, 2.85], [7.22, 10.77, 10.59], [11.15, 1.32, 2.3], [7.56, 9.83, 2.04], [5.14, 11.08, 3.37], [1.11, 8.52, 6.16], [8.49, 7.67, 6.55], [6.31, 9.44, 7.19], [2.9, 7.07, 7.92], [11.3, 10.92, 7.49], [9.57, 3.18, 6.19], [7.36, 10.05, 4.84], [2.32, 1.57, 9.22], [6.45, 2.35, 6.3], [1.94, 0.29, 6.03], [4.69, 11.09, 9.26], [0.77, 6.39, 4.58], [0.88, 8.26, 0.14], [0.28, 3.92, 1.03], [6.86, 3.82, 8.57], [4.59, 4.85, 6.89]], "Zr": [[4.43, 1.24, 0.27], [10.12, 6.56, 10.64], [9.34, 1.65, 8.83], [9.35, 7.83, 3.7], [3.17, 9.59, 1.5], [7.1, 5.97, 10.75]]}}, "density": {"method": "The volume that VASP's r²SCAN gave after the learned potential's quench.", "known_error": "Against 31 measured amorphous metals it was 3% high on average, and its root-mean-square error in a change was 9%.", "g_per_cm3": 14.7}, "resistivity": {"method": "Calculated by the Kubo–Greenwood formula, in r²SCAN without spin, by our plane-wave PAW DFT code, at 500 eV on a shifted 3×3×3 mesh. The formula's delta function is broadened to a half-width of 0.1 eV at 1/e of its height. The conductivity is averaged over the axes. The structure is VASP's relaxed one, with no thermal motion, so the temperature enters only by the Fermi function. Spin–orbit coupling, localisation beyond the cell, and a real sample's impurities, voids and surfaces are left out.", "known_error": "It narrowly missed our bar on 93 measured amorphous metals with under 40% of Mn, Fe and Co. It was about 10% low on average, and the root-mean-square error of the logarithm was 26% (32% among films), against 53% for one constant. By a split made afterwards, the 71 that are based on transition metals give 21% against 28%, with 83% of clearly different pairs in the right order, where our bar is 85%. All ten that measure over 300 µΩ cm came out at 0.4 to 0.7 of that. Only one of the 93 held nitrogen, and none was a boride or phosphide of an early transition metal.", "at_300_k_microohm_cm": 179.0, "at_other_broadenings_microohm_cm": {"0.05 eV": 183.0, "0.2 eV": 172.0, "0.4 eV": 163.0}, "notes_on_the_results": {"cautions": ["Among the checked alloys that were calculated at 100 to 200 µΩ cm, one constant did as well as this method (22%), so a small difference from another such alloy may not be real."]}}, "density_of_states": {"method": "Our sums over the same levels, in r²SCAN without spin, by our plane-wave PAW DFT code, each broadened by exp(−x²/s²) with s = 0.15 eV, and counting both spins.", "known_error": "It wasn't checked against measurements. A measured Sommerfeld coefficient is larger than the bare one, by the electrons' coupling to vibrations and spins.", "at_the_fermi_level_per_ev_and_atom": 0.54}, "run_times": ["r²SCAN ground state and Kubo–Greenwood sums in our DFT code (100 atoms): 172 s on 16 vCPUs (AMD EPYC)."]}